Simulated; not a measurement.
{"material": "amorphous In₈₆Zn₈Al₆ oxide", "family": "amorphous oxide semiconductors", "design": {"base": "In", "second": "Zn", "second_percent": 8, "third": "Al", "third_percent": 6, "fourth": null, "fourth_percent": 0}, "nominal_atomic_percent": {"Al": 2.44, "In": 34.96, "O": 59.35, "Zn": 3.25}, "method": "One cell of this glass, which learned potentials quenched from the melt and DFT then relaxed. One cell's values scatter about the glass's. Springs kept the hot anions from pairing. So fast a quench leaves more disorder than a real glass has, and the composition may really crystallise or unmix. VASP then calculated the cells in r²SCAN+rVV10 at one k-point, without spin. A cell counts as relaxed if no force is over 0.15 eV/Å. A learned potential proposes how the ions follow a strain or a field, and directions in which it slides are pinned. That can leave one cell's modulus a fifth too high. The moduli are Voigt's averages, an upper bound. Neighbours are counted within 1.32 times the cation's usual distance to its three nearest anions, and their means are over the cations. The mean bond length averages each kind of bond's median. The formation energy is from the elements' crystals and molecules, whose runs had their own cutoff and k-meshes, with no correction. The electrons' responses are plain r²SCAN's. ε∞ is from our DFT code, by perturbation theory on a 3×3×3 mesh, with the cells as VASP had relaxed them. The ions' part of κ is VASP's, with Born charges from a finite field at one k-point. The spectrum is VASP's, of independent electrons on a 3×3×3 mesh, with the empty bands raised by HSE06's shift. Tauc's line is fitted where α is 30,000 to 200,000 per cm, and no gap is given where it ends well below the cells' lowest transitions. The index is at 633 nm, from our DFT code's ε∞, with that spectrum's dispersion.", "check_against_measurements": {"summary": "Against measurements on dense films and bulk glasses of oxides and oxynitrides, this method's mean error, and its root-mean-square error in a change, were: density 1% low and 5% (45 cases); Young's modulus 18% low and 21% (29 cases); index 1% high and 3% (34 cases); dielectric constant κ 3% low and 37% (76 cases); Tauc gap 13% low and 23% (31 cases, and 1 with no value). Over amorphous materials of all sorts, they were 1% high and 2% for 50 bond lengths, and 1% high and 13% for 53 coordination numbers. No formation energy or thermal conductivity was compared. Those cases had ε∞ from VASP's finite field at one k-point, so the index and κ with our DFT code's ε∞ haven't been compared with measurements.", "properties": {"density": {"bar": "met", "least_change_taken_as_resolved": "12%"}, "Young's modulus": {"bar": "missed, with an error in a change of 21% (23% among films), against a bar of 11% and 64% for predicting no change", "least_change_taken_as_resolved": "26%"}, "refractive index": {"bar": "missed, with an error in a change of 4.1% among films, against a bar of 3.5% and 19% for predicting no change", "least_change_taken_as_resolved": "7%"}, "dielectric constant κ": {"bar": "missed, with an error in a change of 37% (45% among films), against a bar of 15% and 90% for predicting no change", "least_change_taken_as_resolved": "57%"}, "mean bond length": {"bar": "missed, with an error in a change of 2.7% among films, against a bar of 2% and 22% for predicting no change", "least_change_taken_as_resolved": "4%"}, "mean coordination number": {"bar": "missed, with an error in a change of 13% (15% among films), against a bar of 10% and 69% for predicting no change", "least_change_taken_as_resolved": "17%"}}}, "atoms_in_the_cell": {"Al": 3, "In": 35, "O": 60, "Zn": 3}, "density_g_per_cm3": 6.635, "youngs_modulus_gpa": 116.727, "mean_coordination": 5.415, "mean_bond_length_angstrom": 2.125, "formation_energy_ev_per_atom": -1.877, "static_dielectric_constant": 16.521, "refractive_index": 2.162, "bulk_modulus_gpa": 123.93, "shear_modulus_gpa": 43.457, "electronic_dielectric_constant": 4.399, "hse06_gap_between_levels_at_gamma_ev": 2.342, "failures": [], "structure_from_the_learned_potential": {"cubic_cell_side_angstrom": 10.981, "positions_angstrom": {"Al": [[1.484, 1.673, 9.87], [9.068, 5.182, 2.459], [6.792, 2.508, 8.917]], "In": [[1.224, 6.944, 2.277], [9.031, 7.003, 10.483], [10.391, 6.995, 4.924], [0.863, 5.916, 10.188], [8.206, 4.043, 5.741], [6.159, 2.067, 0.907], [2.502, 7.595, 7.288], [9.808, 9.72, 2.849], [3.218, 1.66, 3.551], [1.866, 9.78, 4.741], [8.773, 10.721, 10.639], [4.469, 7.454, 4.198], [6.834, 7.601, 1.815], [5.209, 9.517, 6.894], [3.339, 4.063, 8.521], [10.402, 9.427, 7.467], [10.887, 1.827, 5.169], [4.035, 0.421, 9.738], [9.305, 3.317, 10.765], [0.9, 9.201, 10.601], [10.871, 4.822, 7.257], [0.859, 0.928, 1.566], [5.527, 5.939, 7.26], [10.089, 1.499, 8.234], [5.127, 2.652, 6.079], [6.098, 8.466, 9.687], [3.096, 3.909, 0.844], [2.427, 4.794, 5.163], [5.902, 5.147, 10.47], [7.514, 8.849, 4.698], [6.019, 0.247, 3.574], [5.882, 4.343, 3.393], [3.866, 9.795, 1.613], [8.117, 7.437, 7.399], [8.692, 1.902, 2.869]], "O": [[0.946, 6.403, 6.252], [4.605, 9.633, 10.636], [6.585, 10.453, 5.589], [3.944, 10.97, 7.743], [1.629, 5.311, 1.022], [4.595, 0.988, 4.909], [8.423, 1.547, 9.386], [1.891, 7.684, 9.375], [10.419, 10.406, 9.317], [10.9, 7.483, 0.432], [4.537, 7.84, 8.152], [9.786, 7.722, 8.618], [3.96, 3.64, 4.17], [4.74, 0.751, 1.898], [8.08, 10.718, 3.493], [9.131, 5.845, 6.318], [5.765, 1.45, 9.924], [1.152, 1.514, 8.187], [8.124, 6.01, 1.14], [2.354, 10.666, 2.825], [9.896, 5.137, 9.885], [10.505, 5.97, 3.143], [8.801, 2.209, 4.945], [10.578, 0.878, 3.244], [0.632, 3.761, 5.453], [0.401, 8.591, 3.73], [7.842, 8.803, 0.044], [0.057, 2.073, 10.773], [1.308, 9.27, 6.726], [10.534, 10.278, 0.996], [8.063, 1.133, 1.01], [5.529, 4.028, 8.502], [6.957, 6.465, 8.896], [3.737, 5.342, 10.195], [2.118, 2.497, 2.046], [5.64, 6.341, 3.015], [3.016, 2.523, 10.086], [3.504, 5.706, 6.797], [7.965, 4.781, 3.747], [5.491, 7.11, 0.222], [3.249, 2.909, 6.818], [7.073, 9.276, 8.059], [1.342, 4.592, 8.689], [6.602, 2.32, 3.076], [2.501, 8.268, 1.075], [9.842, 0.321, 6.52], [3.616, 8.792, 5.51], [5.451, 9.089, 2.966], [6.242, 7.543, 5.848], [9.244, 8.536, 5.882], [6.141, 4.481, 5.737], [7.261, 3.568, 10.388], [1.773, 0.884, 5.168], [2.029, 0.118, 10.669], [8.489, 8.031, 3.1], [9.474, 3.316, 7.387], [2.629, 6.468, 3.832], [5.16, 3.935, 1.253], [9.471, 3.578, 1.824], [6.822, 2.035, 7.168]], "Zn": [[2.578, 1.06, 6.922], [7.942, 0.777, 6.153], [3.521, 7.297, 10.608]]}}, "structure_relaxed_by_dft": {"cubic_cell_side_angstrom": 10.957, "positions_angstrom": {"Al": [[1.479, 1.677, 9.838], [9.047, 5.165, 2.454], [6.787, 2.492, 8.889]], "In": [[1.222, 6.931, 2.278], [9.01, 6.986, 10.452], [10.37, 6.967, 4.915], [0.882, 5.914, 10.166], [8.181, 4.031, 5.74], [6.151, 2.06, 0.905], [2.5, 7.584, 7.272], [9.79, 9.684, 2.836], [3.203, 1.659, 3.527], [1.87, 9.761, 4.724], [8.742, 10.689, 10.604], [4.456, 7.421, 4.209], [6.821, 7.577, 1.816], [5.202, 9.509, 6.886], [3.338, 4.059, 8.494], [10.396, 9.411, 7.442], [10.862, 1.816, 5.159], [4.021, 0.426, 9.722], [9.292, 3.33, 10.726], [0.89, 9.184, 10.57], [10.814, 4.829, 7.281], [0.842, 0.926, 1.555], [5.527, 5.92, 7.25], [10.056, 1.497, 8.218], [5.114, 2.625, 6.053], [6.086, 8.449, 9.672], [3.099, 3.907, 0.84], [2.406, 4.765, 5.171], [5.905, 5.139, 10.454], [7.499, 8.821, 4.681], [6.003, 0.238, 3.563], [5.866, 4.326, 3.39], [3.856, 9.771, 1.608], [8.101, 7.444, 7.377], [8.674, 1.887, 2.865]], "O": [[0.935, 6.397, 6.265], [4.595, 9.613, 10.61], [6.57, 10.424, 5.579], [3.953, 0.017, 7.721], [1.63, 5.301, 1.027], [4.568, 0.963, 4.895], [8.387, 1.519, 9.366], [1.889, 7.681, 9.349], [10.399, 10.384, 9.291], [10.868, 7.469, 0.441], [4.541, 7.829, 8.143], [9.773, 7.714, 8.594], [3.929, 3.633, 4.131], [4.721, 0.752, 1.886], [8.067, 10.681, 3.492], [9.094, 5.84, 6.309], [5.744, 1.455, 9.9], [1.146, 1.52, 8.155], [8.095, 5.971, 1.125], [2.342, 10.641, 2.807], [9.889, 5.137, 9.84], [10.493, 5.932, 3.138], [8.785, 2.209, 4.938], [10.556, 0.861, 3.242], [0.595, 3.756, 5.473], [0.408, 8.565, 3.723], [7.82, 8.777, 0.058], [0.042, 2.069, 10.731], [1.33, 9.275, 6.715], [10.502, 10.255, 0.984], [8.027, 1.096, 1.024], [5.527, 4.021, 8.477], [6.967, 6.457, 8.894], [3.735, 5.333, 10.166], [2.101, 2.495, 2.019], [5.627, 6.324, 3.017], [3.015, 2.52, 10.057], [3.508, 5.709, 6.769], [7.948, 4.767, 3.743], [5.474, 7.095, 0.234], [3.233, 2.926, 6.776], [7.072, 9.282, 8.056], [1.343, 4.573, 8.676], [6.583, 2.308, 3.087], [2.488, 8.253, 1.078], [9.83, 0.321, 6.499], [3.621, 8.78, 5.502], [5.44, 9.06, 2.961], [6.247, 7.513, 5.852], [9.235, 8.531, 5.856], [6.115, 4.465, 5.715], [7.253, 3.557, 10.358], [1.771, 0.89, 5.139], [2.019, 0.121, 10.64], [8.48, 7.99, 3.09], [9.407, 3.328, 7.429], [2.618, 6.445, 3.836], [5.16, 3.931, 1.25], [9.446, 3.559, 1.812], [6.809, 2.026, 7.142]], "Zn": [[2.566, 1.062, 6.893], [7.929, 0.765, 6.128], [3.516, 7.288, 10.591]]}}, "run_times": ["r²SCAN response to a field in our DFT code, 4 runs (98 to 101 atoms): 28 to 33 s each on one H100."]}